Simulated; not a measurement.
{"material": "amorphous SiO₂/largely crystalline HfO₂ with an oxide layer of 50% Ba and 50% In, at 3.6×10¹⁴ cations/cm²", "family": "thinner and thicker dipole layers between amorphous silica and largely crystalline hafnia", "design": {"dopant": "Ba", "codopant": "In", "share": 50, "cations": 4}, "added_cations_1e14_per_cm2": {"Ba": 1.81, "In": 1.81}, "method": "Learned potentials made this structure. NEP89 quenched the two films, and PET-MAD relaxed them, and then, with every mass set to 25 u, melted the middle of the stack at 5000 K, held it at 3200 K for 4.5 ps, cooled it to 1400 K in 9 ps and then to 100 K, and relaxed it. r²SCAN at 500 eV (PAW, Γ point, dipole correction) then relaxed it for up to 12 steps, towards 0.12 eV/Å. Atoms tagged 0 stayed where the potentials put them, and those tagged 2 moved as one body. The undoped stacks' and crystalline oxides' values were calculated beforehand in the DFT code, with the same PAW files. A threshold shift is the vacuum step of a blank, which is the same stack with a layer of HfO₂, less this stack's. The blank's layer has as many cations as this one. What HSE06 adds to the blank is taken from a blank with eight. No cell was tested for whether bonds still join the silica to the hafnia.", "check_against_measurements": "At this dose the method failed its check. With La, Al and Y, mean shifts from the blank were 0.165 V off, where predicting no shift gives 0.166, though the three came out in the measured order. From the stack with no layer, which wasn't the check's zero, they were 0.05 V off. The measured values were interpolated or scaled from other doses, and the other elements and quantities are unchecked at this one. No measured shift was compared for Ba. No measured shift was compared for In.", "limits": "There is no silicon channel, gate metal or fixed charge, and the layer was put at the interface by hand. The potentials have no explicit long-range electrostatics. PET-MAD's energies favour large dipoles more than r²SCAN's do, so it probably exaggerates differences between layers. The slab's free faces can set its gap. The melt's height is fixed by an assumed volume for each oxide, which the added thickness mostly repeats.", "note": "This is one small glass. Its step scatters from glass to glass by 0.6 to 1.2 V, depending on the layer, so only the mean of many is a prediction. A state's shares are as the DFT code divides it among the atoms, and another division would give other shares.", "zero_of_the_shifts": "The blank only adds HfO₂ to HfO₂, which should shift nothing, yet its vacuum step lies 0.21 ± 0.05 V from that of the stack with no layer, for an unknown cause. So the zero of these shifts is unsure by about that much, and those from the blank were mostly more negative than the measured ones.", "threshold_shift_of_all_cells_V": {"mean": -0.468, "standard_error": 0.082, "cells": 128, "mean_from_the_stack_with_no_layer": -0.255}, "r2SCAN": {"vacuum_step_hafnia_less_silica_eV": -1.403, "slab_gap_eV": 4.299, "highest_filled_state_shares": {"Si": 0.01, "O": 0.93, "Hf": 0.04, "Ba": 0.0, "In": 0.02}, "lowest_empty_state_shares": {"Si": 0.03, "O": 0.51, "Hf": 0.33, "Ba": 0.02, "In": 0.11}, "threshold_shift_V": 0.391, "largest_force_left_eV_per_angstrom": 0.069, "dopants": {"Ba": {"effective_coordination_number": 5.56, "oxygen_bond_angstrom": 2.772, "share_of_its_oxygens_on_Si": 0.92, "share_of_its_oxygens_on_Hf": 0.5}, "In": {"effective_coordination_number": 4.88, "oxygen_bond_angstrom": 2.117, "share_of_its_oxygens_on_Si": 0.56, "share_of_its_oxygens_on_Hf": 0.56}}, "Si_O_Si_bridges": 40, "oxygens_on_one_Si": 16, "O_O_bonds": 0}, "structure_from_the_learned_potentials": {"cell_angstrom": [10.5, 10.5, 28.0], "elements": "Si O Si Si Si O O O O Si O O Si O O O O O Si O O Si O O Si Si O Si O Si O O O O Si O O Si O Si O O O Si Si O Si Si Si O Si O O O Si O O O O O O O O Si O O O O O Si O O Hf O Hf O O O O O O Hf O O O Hf Hf O Hf O O Hf Hf Hf O O Hf O Hf O O Hf Hf Hf O Hf O O O Hf O O Hf Hf Hf O O O O O O Hf O O Hf O O O O O O O O O O Hf O O Hf Hf O O O O O O Ba O Ba In In O O", "tags": "000010011100010000011100110110011101101110000110110000111001101111001000221212122212212122222111211121122122221122122121122111222221111112111111111111111", "positions_angstrom": [[8.664, 9.329, 6.385], [10.185, 8.838, 6.324], [7.684, 6.596, 6.238], [7.259, 2.282, 8.664], [8.365, 8.924, 11.63], [2.057, 10.131, 6.306], [5.978, 1.662, 7.87], [4.072, 5.368, 13.014], [3.575, 7.944, 12.681], [2.82, 2.402, 9.208], [9.453, 3.037, 5.391], [3.985, 9.291, 7.781], [4.941, 5.082, 6.411], [3.105, 6.904, 15.06], [10.035, 4.465, 7.64], [1.264, 8.725, 8.37], [8.048, 9.364, 7.905], [1.68, 3.224, 8.437], [7.469, 8.053, 8.704], [3.525, 0.024, 12.714], [3.322, 7.44, 9.403], [0.121, 1.809, 15.24], [6.226, 5.941, 5.895], [8.746, 0.332, 5.774], [5.298, 4.399, 9.349], [5.583, 5.315, 12.292], [8.416, 2.32, 7.548], [8.743, 1.25, 11.219], [4.19, 3.205, 9.502], [5.539, 1.998, 6.324], [4.389, 0.881, 6.054], [1.871, 4.704, 15.59], [0.669, 6.985, 10.032], [7.696, 1.48, 9.992], [3.386, 0.126, 7.095], [2.137, 2.239, 10.694], [0.52, 4.471, 10.187], [2.026, 5.938, 6.258], [9.254, 10.214, 11.153], [3.501, 9.3, 11.72], [6.78, 3.757, 9.148], [6.88, 1.986, 5.401], [7.811, 8.13, 5.636], [4.512, 8.522, 9.082], [0.859, 4.606, 8.554], [10.013, 2.219, 10.983], [0.82, 3.115, 11.16], [1.22, 8.806, 6.748], [3.096, 6.603, 13.423], [5.298, 5.311, 10.672], [9.922, 4.499, 6.011], [8.8, 5.603, 5.616], [1.813, 5.718, 7.859], [5.887, 7.891, 8.564], [2.428, 6.033, 16.34], [1.192, 3.7, 12.589], [7.367, 9.525, 12.756], [4.932, 5.23, 8.014], [3.539, 5.602, 5.793], [2.054, 9.104, 10.93], [8.137, 1.596, 12.692], [0.9, 5.006, 5.495], [4.641, 9.328, 10.506], [1.816, 8.036, 9.708], [7.849, 8.167, 10.269], [9.288, 7.824, 12.418], [4.967, 3.49, 6.1], [1.839, 7.519, 6.005], [3.486, 5.669, 17.538], [8.409, 1.913, 5.977], [7.998, 6.759, 7.852], [3.024, 1.074, 8.339], [6.205, 5.168, 21.083], [7.317, 3.418, 20.793], [2.754, 10.446, 18.575], [10.038, 10.416, 20.595], [9.934, 6.339, 14.877], [7.647, 1.669, 22.607], [7.228, 1.979, 15.074], [4.838, 1.666, 22.559], [10.037, 3.411, 20.591], [3.541, 10.416, 22.182], [9.193, 8.851, 17.843], [2.069, 10.415, 20.79], [7.318, 10.421, 20.793], [7.789, 0.015, 14.505], [0.953, 1.666, 21.072], [8.312, 3.691, 17.612], [0.955, 8.666, 21.075], [2.396, 8.667, 22.604], [2.396, 1.668, 22.598], [8.793, 3.416, 22.18], [0.955, 5.164, 21.073], [7.191, 1.88, 17.219], [7.422, 4.943, 15.08], [6.138, 3.833, 12.714], [6.206, 8.67, 21.081], [7.844, 8.532, 15.17], [10.323, 7.009, 18.325], [6.079, 1.925, 18.912], [4.789, 10.419, 20.599], [4.731, 7.129, 18.454], [0.387, 4.808, 14.246], [8.792, 10.418, 22.182], [7.649, 5.167, 22.609], [10.11, 3.196, 18.399], [10.09, 1.667, 22.551], [4.839, 5.167, 22.558], [2.067, 6.916, 20.791], [6.202, 1.669, 21.082], [1.355, 10.345, 17.191], [3.67, 8.781, 18.149], [3.541, 6.915, 22.183], [3.539, 3.416, 22.182], [10.236, 10.432, 18.426], [10.036, 6.915, 20.591], [4.839, 8.666, 22.554], [9.634, 0.451, 15.14], [2.396, 5.166, 22.604], [0.392, 5.077, 18.833], [3.51, 1.717, 18.185], [8.795, 6.916, 22.183], [7.649, 8.672, 22.608], [0.884, 1.595, 19.074], [4.652, 3.287, 18.491], [1.49, 1.386, 14.563], [4.788, 6.916, 20.598], [10.091, 5.164, 22.548], [4.788, 3.416, 20.599], [2.068, 3.418, 20.786], [10.091, 8.661, 22.551], [5.95, 6.964, 16.813], [0.888, 8.723, 19.076], [6.266, 8.464, 18.923], [0.263, 2.465, 16.71], [7.35, 8.467, 17.18], [8.459, 6.517, 17.61], [7.317, 6.92, 20.798], [7.846, 3.441, 13.718], [7.027, 5.173, 17.032], [9.802, 3.055, 14.51], [6.971, 10.434, 16.556], [5.754, 3.439, 16.855], [9.148, 4.891, 12.748], [5.834, 5.179, 18.894], [1.242, 6.991, 16.924], [1.383, 9.261, 14.737], [1.525, 6.284, 13.074], [3.493, 2.406, 13.325], [8.101, 6.785, 14.002], [10.347, 6.191, 11.62], [8.828, 1.354, 18.309], [6.502, 6.528, 12.733]]}, "structure_after_r2SCAN": {"cell_angstrom": [10.5, 10.5, 28.0], "elements": "Si O Si Si Si O O O O Si O O Si O O O O O Si O O Si O O Si Si O Si O Si O O O O Si O O Si O Si O O O Si Si O Si Si Si O Si O O O Si O O O O O O O O Si O O O O O Si O O Hf O Hf O O O O O O Hf O O O Hf Hf O Hf O O Hf Hf Hf O O Hf O Hf O O Hf Hf Hf O Hf O O O Hf O O Hf Hf Hf O O O O O O Hf O O Hf O O O O O O O O O O Hf O O Hf Hf O O O O O O Ba O Ba In In O O", "tags": "000010011100010000011100110110011101101110000110110000111001101111001000221212122212212122222111211121122122221122122121122111222221111112111111111111111", "positions_angstrom": [[8.664, 9.329, 6.385], [10.185, 8.838, 6.324], [7.684, 6.596, 6.238], [7.259, 2.282, 8.664], [8.389, 8.846, 11.584], [2.057, 10.131, 6.306], [5.978, 1.662, 7.87], [4.034, 5.221, 12.952], [3.563, 7.79, 12.59], [2.827, 2.4, 9.194], [9.453, 3.037, 5.391], [3.985, 9.291, 7.781], [4.941, 5.082, 6.411], [3.086, 6.755, 14.971], [10.035, 4.465, 7.64], [1.264, 8.725, 8.37], [8.048, 9.364, 7.905], [1.68, 3.224, 8.437], [7.469, 8.053, 8.704], [3.493, -0.131, 12.769], [3.324, 7.43, 9.382], [0.051, 1.66, 15.077], [6.226, 5.941, 5.895], [8.746, 0.332, 5.774], [5.295, 4.386, 9.331], [5.54, 5.226, 12.229], [8.416, 2.32, 7.548], [8.764, 1.151, 11.132], [4.2, 3.187, 9.482], [5.539, 1.998, 6.324], [4.389, 0.881, 6.054], [1.854, 4.53, 15.443], [0.68, 6.916, 9.978], [7.69, 1.408, 9.943], [3.386, 0.126, 7.095], [2.152, 2.19, 10.669], [0.503, 4.418, 10.179], [2.026, 5.938, 6.258], [9.282, 10.118, 11.082], [3.484, 9.198, 11.717], [6.788, 3.748, 9.171], [6.88, 1.986, 5.401], [7.811, 8.13, 5.636], [4.512, 8.522, 9.082], [0.859, 4.606, 8.554], [10.026, 2.121, 10.88], [0.811, 3.034, 11.107], [1.22, 8.806, 6.748], [3.062, 6.464, 13.338], [5.254, 5.324, 10.625], [9.922, 4.499, 6.011], [8.8, 5.603, 5.616], [1.813, 5.718, 7.859], [5.887, 7.891, 8.564], [2.383, 5.862, 16.206], [1.164, 3.576, 12.55], [7.317, 9.435, 12.627], [4.932, 5.23, 8.014], [3.539, 5.602, 5.793], [2.028, 9.038, 10.935], [8.139, 1.479, 12.592], [0.9, 5.006, 5.495], [4.622, 9.313, 10.511], [1.81, 7.995, 9.686], [7.89, 8.06, 10.249], [9.313, 7.77, 12.4], [4.967, 3.49, 6.1], [1.839, 7.519, 6.005], [3.425, 5.46, 17.399], [8.409, 1.913, 5.977], [7.998, 6.759, 7.852], [3.024, 1.074, 8.339], [6.104, 4.981, 20.868], [7.216, 3.231, 20.578], [2.661, 10.268, 18.356], [9.937, 10.229, 20.38], [9.879, 6.184, 14.822], [7.547, 1.482, 22.392], [7.145, 1.845, 14.919], [4.738, 1.479, 22.344], [9.936, 3.224, 20.376], [3.44, 10.228, 21.967], [9.094, 8.668, 17.681], [1.968, 10.228, 20.575], [7.218, 10.233, 20.579], [7.71, -0.108, 14.384], [0.852, 1.478, 20.857], [8.246, 3.523, 17.413], [0.854, 8.478, 20.86], [2.296, 8.479, 22.39], [2.295, 1.481, 22.383], [8.692, 3.228, 21.965], [0.854, 4.977, 20.858], [7.106, 1.723, 17.053], [7.359, 4.791, 14.932], [6.106, 3.726, 12.559], [6.105, 8.483, 20.866], [7.803, 8.405, 15.026], [10.231, 6.835, 18.129], [5.978, 1.76, 18.717], [4.688, 10.231, 20.384], [4.652, 6.959, 18.259], [0.335, 4.668, 14.159], [8.691, 10.231, 21.967], [7.549, 4.98, 22.394], [10.032, 3.02, 18.201], [9.99, 1.479, 22.337], [4.738, 4.98, 22.343], [1.966, 6.728, 20.576], [6.102, 1.482, 20.868], [1.279, 10.16, 16.958], [3.583, 8.599, 17.941], [3.441, 6.728, 21.968], [3.438, 3.228, 21.967], [10.153, 10.25, 18.195], [9.935, 6.727, 20.376], [4.738, 8.478, 22.34], [9.552, 0.319, 15.04], [2.295, 4.978, 22.389], [0.308, 4.9, 18.639], [3.446, 1.521, 17.919], [8.694, 6.729, 21.968], [7.548, 8.485, 22.394], [0.817, 1.39, 18.861], [4.542, 3.115, 18.279], [1.386, 1.223, 14.351], [4.687, 6.729, 20.384], [9.99, 4.977, 22.333], [4.687, 3.229, 20.385], [1.967, 3.23, 20.572], [9.99, 8.474, 22.336], [5.866, 6.796, 16.622], [0.809, 8.558, 18.86], [6.17, 8.291, 18.734], [0.255, 2.33, 16.532], [7.259, 8.302, 16.998], [8.367, 6.348, 17.43], [7.216, 6.732, 20.584], [7.794, 3.317, 13.578], [6.942, 5.005, 16.873], [9.73, 2.92, 14.382], [6.873, 10.279, 16.395], [5.663, 3.275, 16.664], [9.109, 4.795, 12.644], [5.758, 4.997, 18.704], [1.198, 6.805, 16.785], [1.315, 9.118, 14.516], [1.485, 6.166, 13.004], [3.455, 2.296, 13.328], [8.074, 6.645, 13.912], [10.322, 6.127, 11.558], [8.764, 1.19, 18.1], [6.445, 6.434, 12.699]]}, "run_times": ["melt and quench of 2 cells with the learned potential PET-MAD, 64 runs (153 atoms): 2,117 to 4,718 s each on 4 vCPUs (AMD EPYC, Intel Xeon).", "r²SCAN relaxation, 128 runs (153 atoms): 93 to 873 s each on 16 vCPUs (AMD EPYC, Intel Xeon).", "HSE06 single point, 4 runs (153 atoms): 339 to 853 s each on 16 vCPUs (AMD EPYC, Intel Xeon)."]}